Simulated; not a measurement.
{"formula": "Zr3Au2Zn4", "space_group": "C2/m", "property": "Mössbauer parameters", "of": {"nucleus": "197Au"}, "method": {"name": "r²SCAN", "program": "dft", "known_error": "Those of linear gold(I) were 11 to 38% too small, and those of square-planar gold(III) up to 1.9 mm/s off, most of all where the measured one is near zero. These runs use the DFT code's usual PAW data, as the ground state did."}, "notes": ["The hyperfine field rests on the calculated magnetic order, leaves out its orbital and dipolar parts, which can be as large, and isn't given as a value. It has hardly been tested at this nucleus, and may be several times off.", "Spin–orbit coupling is left out, which can move the gradients at and beside Au. In our tests it moved some heavy elements' by next to nothing, and Bi's in Bi₂Se₃ by over half.", "The gradients are those of the magnetic state, whose order, uneven filling of the orbitals or slight distortion can give a site a gradient or an asymmetry that the structure's symmetry forbids.", "The line was fitted to shifts from −1.47 to +2.45 mm/s, so one outside that range may be further off."], "caution": "The crystal's structure or ground state is in some doubt; see the notes after the results.", "structure": {"cell": {"a": 9.799, "b": 4.491, "c": 8.349, "beta": 121.63}, "sites": [["Zr", "2a", 0, 0, 0], ["Zr", "4i", 0.335, 0, 0.3321], ["Au", "4i", 0.3878, 0, 0.7235], ["Zn", "4i", 0.0619, 0, 0.399], ["Zn", "4i", 0.2823, 0, 0.9545]], "relaxed_in": "r²SCAN", "starting_structure": "a calculated one from the Alexandria database"}, "values": {"sites": {"Au": {"isomer_shift_mm_per_s": null, "quadrupole_splitting_mm_per_s": 2.36, "Vzz_1e21_V_per_m2": 22.3, "asymmetry": 0.01, "Vzz_axis": "towards a neighbouring Zn", "contact_hyperfine_field_T": null}}}, "ground_state": {"method": "r²SCAN", "program": "dft", "energy_above_hull_meV_per_atom": 29, "magnetic_order": "ferrimagnetic", "kind_of_order_is_decided_in_this_method": false}, "notes_on_the_results": {"notes": ["The parameters are for atoms at rest. Velocities are for the γ ray of 77.3 keV. The splitting has the sign of eQVzz, for the ground level's tabulated quadrupole moment Q of +547 mb (Stone, IAEA, INDC(NDS)-0833, 2021).", "At Au the isomer shift comes out as +4.56 mm/s.", "At Au the calculation gives a contact hyperfine field of size 0.2 T.", "By Löwdin's projections in the DFT code, Au's d orbitals hold 9.59 electrons, and dxy + dx²−y² − (dxz + dyz)/2 − dz² is −0.04, with z along the axis of Vzz. These counts move charge from anions to cations, so they compare only between sites with like neighbours, and to about 0.03 electron. A positive imbalance makes Vzz more positive, but uneven p orbitals, which aren't counted, often outweigh it.", "The isomer shift is against a source in Pt, from the density at the nucleus by a straight line that is fitted to the measured shifts of 12 sites. It misses those by nearly a fifth of their range, so the shift isn't given as a value.", "The remaining notes are on the crystal's structure and ground state.", "The magnetic order is undecided, since the lowest states are too close to rank with confidence. DFT often gives a metal weak moments that the real one lacks, so this one's may not be real."]}, "run_times": {"this_property": ["r²SCAN single point with electric field gradients (9 atoms, 2,592 k-points, spin-polarised): 6.2 min on 16 vCPUs (Intel Xeon).", "r²SCAN single point with electric field gradients on a coarser k-mesh as a check (9 atoms, 1,176 k-points, spin-polarised): 2.2 min on 16 vCPUs (Intel Xeon).", "r²SCAN single point (9 atoms, 648 k-points, spin-polarised): 67 s on 16 vCPUs (AMD EPYC).", "Together these used 2.5 vCPU-hours."]}}